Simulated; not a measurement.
{"formula": "Ca3Rh4In4", "space_group": "I-43m", "property": "Bader charges", "method": {"name": "r²SCAN, with Bader's analysis of the density", "program": "our DFT code", "known_error": "In our tests on over 100 crystals, our DFT code's and VASP's mean charges of an element differed by 0.01 e in the median, and by about 0.3 e at most, in perchlorates, where our DFT code's match a calculation with all the electrons."}, "notes": ["A Bader charge is not an oxidation state: in a salt it's usually smaller, and in an alloy it also counts how the atoms share the space.", "Our own script averages the atoms' charges, and gives any maximum of the density on a bond between two like atoms of a non-metal or metalloid to those atoms.", "Electrons between the atoms, as in an electride, count as an atom's unless the density has a maximum there."], "structure": {"cell": {"a": 8.008}, "sites": [["Ca", "6b", 0, 0.5, 0.5], ["Rh", "8c", 0.1203, 0.1203, 0.1203], ["In", "8c", 0.3032, 0.3032, 0.3032]], "relaxed_in": "r²SCAN", "starting_structure": "a calculated one from the Alexandria database"}, "values": {"mean_charges_e": {"Ca": 1.41, "Rh": -0.93, "In": -0.13}, "mean_basin_volumes_Å3": {"Ca": 16.2, "Rh": 23.5, "In": 28.5}}, "ground_state": {"method": "r²SCAN", "program": "our DFT code", "energy_above_hull_meV_per_atom": 67, "magnetic_order": "none"}, "run_times": {"this_property": ["Our DFT code, r²SCAN single point with Bader charges (11 atoms, 7×7×7 k-mesh): 41 s on 4 vCPUs (Intel Xeon)."]}}